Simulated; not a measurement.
{"formula": "BiCd3GaO6", "space_group": "R3m", "property": "orbital make-up of the electronic states", "method": {"name": "r²SCAN, with Löwdin's projections of the states", "program": "our DFT code", "known_error": "In our tests on 61 crystals, our DFT code and VASP agreed within 0.05 eV on a centre and 1 point on a share nine times in ten, but another choice of orbitals often changes a share by 10 to 60% of itself, and typically moves a centre by 0.1 eV, or by 0.3 for an early metal's d and 0.7 for a metal's p."}, "notes": ["Our DFT code projects the states on free atoms' orbitals, made orthogonal by Löwdin's method, and our own script averages over energy, so counts and shares are approximate.", "A shell's centre is the mean energy of the middle 80% of its filled states, over all its element's atoms, and its marks are the means around their 10% and 90% points. Its count includes its share of the bonds, so a formally empty shell has one too.", "What a shell has below the lowest energy that is counted, as in the 2s bands of N, O and F, is left out, so its count can be short.", "In our tests against measurement (in arXiv:1505.05245 and arXiv:2007.11150), r²SCAN put the d states of Zn and Cd 1.6 to 3.2 eV too high.", "Energies are from the valence-band top, and states are counted down to −12 eV, or −17 for Bi 6s, Cd 4d and Ga 4s. A shell may have gaps between its marks, so its centre is a mean and needn't be a level. Weight in a distant band can pull a mark far out, and the centre too.", "The shares of the highest filled and the lowest empty state are means over any states that are degenerate with them. Those within 0.3 eV can differ, since a flatter band nearby can outweigh that state.", "These states are calculated without spin–orbit coupling, which would split Bi 6p.", "The remaining notes are on the crystal's structure and ground state.", "The gap of an oxide of Zn, Cd, In or tetravalent Sn in r²SCAN is often half the real one."], "caution": "Some of these results are doubtful; see the notes after them.", "values": {"filled_shells": {"Bi 6s": {"electrons_per_atom": 1.8, "centre_eV": -8.7, "lower_mark_eV": -10.3, "upper_mark_eV": -0.5}, "Bi 6p": {"electrons_per_atom": 1.3, "centre_eV": -4.15, "lower_mark_eV": -5.6, "upper_mark_eV": -2.9}, "Cd 4d": {"electrons_per_atom": 9.9, "centre_eV": -7.26, "lower_mark_eV": -7.8, "upper_mark_eV": -5.4}, "Ga 4s": {"electrons_per_atom": 0.6, "centre_eV": -6.22, "lower_mark_eV": -7.8, "upper_mark_eV": -4.9}, "Ga 4p": {"electrons_per_atom": 0.8, "centre_eV": -4.16, "lower_mark_eV": -6.9, "upper_mark_eV": -2.6}, "O 2p": {"electrons_per_atom": 5.2, "centre_eV": -3.02, "lower_mark_eV": -6.3, "upper_mark_eV": -1.2}}, "shares_within_0.3_eV_of_the_valence_band_top_percent": {"O 2p": 77, "Bi 6s": 20, "Cd 4d": 1, "the rest": 2}, "shares_within_0.3_eV_of_the_conduction_band_bottom_percent": {"O 2p": 23, "Bi 6p": 9, "Ga 4s": 6, "Cd 4d": 1, "Bi 6s": 1, "the rest": 60}, "shares_of_the_highest_filled_state_percent": {"O 2p": 78, "Bi 6s": 20, "Cd 4d": 1, "the rest": 1}, "shares_of_the_lowest_empty_state_percent": {"O 2p": 20, "Bi 6p": 11, "Ga 4s": 6, "Cd 4d": 1, "the rest": 62}}, "structure": {"cell": {"a": 3.607, "c": 44.142}, "sites": [["Bi", "3a", 0, 0, 0], ["Cd", "3a", 0, 0, 0.1416], ["Cd", "3a", 0, 0, 0.2573], ["Cd", "3a", 0, 0, 0.7428], ["Ga", "3a", 0, 0, 0.8661], ["O", "3a", 0, 0, 0.0919], ["O", "3a", 0, 0, 0.1994], ["O", "3a", 0, 0, 0.3067], ["O", "3a", 0, 0, 0.6932], ["O", "3a", 0, 0, 0.8234], ["O", "3a", 0, 0, 0.9087]], "relaxed_in": "r²SCAN", "starting_structure": "a calculated one, made by putting other elements into a structure from the Materials Project or the Crystallography Open Database and relaxing it with the learned potential PET-OMat"}, "ground_state": {"method": "r²SCAN", "program": "our DFT code", "energy_above_hull_meV_per_atom": 100, "magnetic_order": "none"}, "notes_on_the_results": {"notes": ["The rest of the states lies in shells that aren't named, such as most elements' outer s, or in no orbital, as between the atoms. At the conduction-band bottom it is so large that the named shells are a poor description. Most metals' empty p shells aren't projected on, so their neighbours' counts and shares take in part of that weight."]}, "run_times": {"this_property": ["Our DFT code, r²SCAN single point with density of states (11 atoms, 9×9×9 k-mesh, 18×18×18 k-mesh for the density of states): 67 s on 16 vCPUs (Intel Xeon)."]}}